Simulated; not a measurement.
{"formula": "VO2F", "space_group": "P1", "property": "band gap", "method": {"name": "HSE06, without phonons or spin–orbit coupling, but for the values that name the coupling", "program": "dft", "known_error": "In our tests on 25 oxides of early transition metals to which it gave 2 to 4 eV, HSE06 missed the measured gap, mostly an edge of absorption, by 0.4 eV on average, and was usually too wide."}, "notes": ["Coordinates of k are in the reciprocal axes of the conventional cell."], "values": {"band_gap_eV": 3.16, "gap_type": "indirect, but nearly direct", "valence_top_at": "zone-boundary point k = (0, 0, 0.5)", "conduction_bottom_at": "zone-boundary point k = (0.5, 0.5, 0)", "least_direct_gap_eV": 3.18, "least_direct_gap_at": "zone-boundary point k = (0, 0, 0.5)", "band_gap_with_spin_orbit_eV": 3.16}, "structure": {"cell": {"a": 5.137, "b": 5.143, "c": 12.769, "alpha": 88.76, "beta": 89.17, "gamma": 60.6}, "sites": [["V", "1a", 0, 0, 0], ["V", "1a", 0.0314, 0.0326, 0.5037], ["V", "1a", 0.3372, 0.3879, 0.3372], ["V", "1a", 0.4134, 0.2498, 0.8334], ["V", "1a", 0.6733, 0.647, 0.1718], ["V", "1a", 0.7778, 0.6146, 0.6718], ["O", "1a", 0.0635, 0.5544, 0.2547], ["O", "1a", 0.0453, 0.4153, 0.7578], ["O", "1a", 0.1458, 0.2092, 0.4223], ["O", "1a", 0.2818, 0.6434, 0.4219], ["O", "1a", 0.303, 0.0918, 0.9234], ["O", "1a", 0.3949, 0.7494, 0.0933], ["O", "1a", 0.6096, 0.9781, 0.7515], ["O", "1a", 0.6373, 0.412, 0.2567], ["O", "1a", 0.7378, 0.2211, 0.9146], ["O", "1a", 0.8139, 0.2956, 0.5894], ["O", "1a", 0.8222, 0.8987, 0.0833], ["O", "1a", 0.9417, 0.7318, 0.5882], ["F", "1a", 0.1602, 0.6632, 0.9224], ["F", "1a", 0.3691, 0.8743, 0.5872], ["F", "1a", 0.4701, 0.5533, 0.7527], ["F", "1a", 0.4961, 0.9762, 0.2552], ["F", "1a", 0.72, 0.0645, 0.4226], ["F", "1a", 0.9637, 0.3276, 0.0855]], "relaxed_in": "r²SCAN", "starting_structure": "a calculated one from the Materials Project"}, "ground_state": {"method": "r²SCAN", "program": "dft", "energy_above_hull_meV_per_atom": 23, "band_gap_eV": 2.04, "magnetic_order": "none"}, "notes_on_the_results": {"notes": ["Spin–orbit coupling doesn't change the gap in r²SCAN on this structure, and so is taken not to change HSE06's.", "The remaining notes are on the crystal's structure and ground state.", "Another structure of this formula, one from the Materials Project in space group Cc, lies 19 meV per atom below the crystal."]}, "run_times": {"this_property": ["HSE06 single point with band energies (24 atoms, 50 k-points, bands at 6 k-points): 70 s on 16 vCPUs (Intel Xeon).", "r²SCAN+SOC single point with band energies (24 atoms, 40 k-points, with a search for the band edges over many further k-points): 1.9 min on 16 vCPUs (AMD EPYC).", "Together these used 49 vCPU-minutes.", "Of these, the runs added for a study of the band edges with spin–orbit coupling (methods run: r²SCAN+SOC) used 30 vCPU-minutes.", "A calculation may also rest on runs that weren't added for it."]}}